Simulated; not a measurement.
{"formula": "Rb3LaSc2Se6", "space_group": "C2/m", "property": "band gap", "method": {"name": "HSE06, without phonons or spin–orbit coupling, but for the values that name the coupling", "program": "dft", "known_error": "In our tests on 150 semiconductors to which it gave 1 to 4 eV, HSE06 missed the measured gap by 0.3 eV on average, and was up to about 1 eV too narrow in ionic ones."}, "notes": ["HSE06's band edges were sought on its k-mesh, at points where the ground state's bands lie at or near their edges, and where its own levels pointed to a narrower gap. So a place that symmetry doesn't fix is usually taken from those bands, and is only rough.", "The change that spin–orbit coupling makes to the gap is from HSE06 made self-consistent with it.", "In our tests on 16 gaps under 4 eV, HSE06 with the coupling was 0.2 eV narrower than measured on average, and it can be 1 eV narrower in an ionic crystal.", "Coordinates of k are in the reciprocal axes of the conventional cell."], "structure": {"cell": {"a": 7.185, "b": 12.447, "c": 8.229, "beta": 107.01}, "sites": [["Rb", "2a", 0, 0, 0], ["Rb", "4g", 0, 0.3392, 0], ["La", "2d", 0, 0.5, 0.5], ["Sc", "4h", 0, 0.1672, 0.5], ["Se", "4i", 0.2066, 0, 0.6912], ["Se", "8j", 0.2434, 0.3213, 0.6935]], "relaxed_in": "r²SCAN+rVV10", "starting_structure": "a calculated one from the Alexandria database"}, "values": {"band_gap_eV": 2.55, "gap_type": "indirect", "valence_top_at": "Γ", "conduction_bottom_at": "zone-boundary point k = (0, 1, 0)", "least_direct_gap_eV": 3.04, "least_direct_gap_at": "near k = (0, 0.89, 0)", "band_gap_with_spin_orbit_eV": 2.41, "least_direct_gap_with_spin_orbit_eV": 3.0}, "ground_state": {"method": "r²SCAN+rVV10", "program": "dft", "energy_above_hull_meV_per_atom": 23, "band_gap_eV": 2.02, "magnetic_order": "none"}, "run_times": {"this_property": ["HSE06 single point with band energies, 2 runs (12 atoms, bands at 5 k-points): 32 s (30 k-points) and 46 s (18 k-points) on 16 vCPUs (Intel Xeon).", "r²SCAN+SOC single point with band energies (12 atoms, 3×3×3 k-mesh, with a search for the band edges over many further k-points): 23 s on 16 vCPUs (Intel Xeon).", "HSE06+SOC single point with band energies (12 atoms, 18 k-points, bands at 2 k-points): 2.2 min on 32 vCPUs (Intel Xeon).", "r²SCAN single point, 2 runs (12 atoms): 12 s (30 k-points) and 26 s (108 k-points) on 4 vCPUs (Intel Xeon).", "r²SCAN single point with band energies (12 atoms, 30 k-points, bands at 77 k-points): 17 s on 16 vCPUs (Intel Xeon).", "r²SCAN single point with band energies, 2 runs (12 atoms, 30 k-points): 28 s (bands at 36 k-points) and 32 s (bands at 44 k-points) on 4 vCPUs (Intel Xeon).", "Together these used 1.8 vCPU-hours."]}}